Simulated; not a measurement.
{"material": "amorphous SiO₂/largely crystalline HfO₂ with an oxide layer of 50% Ge and 50% Rb, at 3.6×10¹⁴ cations/cm²", "family": "thinner and thicker dipole layers between amorphous silica and largely crystalline hafnia", "design": {"dopant": "Rb", "codopant": "Ge", "share": 50, "cations": 4}, "added_cations_1e14_per_cm2": {"Ge": 1.81, "Rb": 1.81}, "method": "Learned potentials made this structure. NEP89 quenched the two films, and PET-MAD relaxed them, and then, with every mass set to 25 u, melted the middle of the stack at 5000 K, held it at 3200 K for 4.5 ps, cooled it to 1400 K in 9 ps and then to 100 K, and relaxed it. r²SCAN in our DFT code at 500 eV (PAW, Γ point, dipole correction) then relaxed it for up to 12 steps, towards 0.12 eV/Å. Atoms tagged 0 stayed where the potentials put them, and those tagged 2 moved as one body. The undoped stacks' and crystalline oxides' values were calculated beforehand in our DFT code, with the same PAW files. A threshold shift is the vacuum step of a blank, which is the same stack with a layer of HfO₂, less this stack's. The blank's layer has as many cations as this one. What HSE06 adds to the blank is taken from a blank with eight. No cell was tested for whether bonds still join the silica to the hafnia.", "check_against_measurements": {"summary": "At these doses this method failed its check, on La, Al and Y. With 4 cations their shifts from the blank were 0.165 V off (root mean square), where predicting no shift gives 0.166, and with 12 they were 0.37 V off, against 0.29. From the stack with no layer, which wasn't the check's zero, they were 0.05 and 0.20 V off. At both doses the three came out in the measured order, and differences between them were 0.04 and 0.31 V off, against 0.26 and 0.47 for predicting none. The measured values were interpolated or scaled from other doses. The other elements, and the gap, thickness and energy, are unchecked.", "properties": {}}, "limits": "There is no silicon channel, gate metal or fixed charge, and the layer was put at the interface by hand. The potentials have no explicit long-range electrostatics. PET-MAD's energies favour large dipoles more than r²SCAN's do, so it probably exaggerates differences between layers. The slab's free faces can set its gap. The melt's height is fixed by an assumed volume for each oxide, which the added thickness mostly repeats.", "zero_of_the_shifts": "The blank only adds HfO₂ to HfO₂, which should shift nothing, yet its vacuum step lies 0.21 ± 0.05 V from that of the stack with no layer, for an unknown cause. So the zero of these shifts is unsure by about that much, and those from the blank were mostly more negative than the measured ones.", "cells": 125, "threshold_shift_V": {"mean": -0.811, "standard_error": 0.086}, "added_thickness_angstrom": {"mean": 1.475, "standard_error": 0.028}, "slab_gap_r2SCAN_plus_HSE06_opening_eV": {"mean": 4.764, "standard_error": 0.056}, "energy_per_cation_from_crystalline_oxide_eV": {"mean": -1.129, "standard_error": 0.065}, "single_cells_shifts_V": [0.19, -0.21, -0.6, 0.6, -1.37, -1.28, -1.25, -0.14, -1.69, -1.03, -0.38, -0.51, -0.88, -2.18, 0.21, -0.49, -0.22, -1.75, 2.88, -2.03, -1.58, -0.03, -1.23, -0.31, -0.38, -0.59, -1.64, -1.73, 0.1, -0.53, -1.75, 1.21, -1.45, -0.81, -0.1, -0.04, -1.58, -0.49, -2.48, -0.4, -1.0, -0.69, 0.43, -0.21, 0.01, -1.7, -1.38, -0.77, -2.46, -0.38, -0.55, -1.38, 0.27, -1.77, -0.74, -0.31, -1.48, -0.66, -0.86, -1.96, 0.01, -0.01, -0.83, -0.68, -3.12, -0.47, -1.15, -2.02, -0.95, 0.27, -0.53, 1.64, -1.18, -1.43, -0.35, -0.4, -0.43, -2.37, -0.38, -1.67, 0.02, -0.24, -2.14, -2.1, -0.79, -1.21, -0.86, -0.93, -1.31, -0.58, -1.85, -0.54, 0.47, -2.46, -0.27, -1.92, -1.77, -0.52, -0.61, 0.7, 1.85, 0.23, -1.59, -0.8, -0.29, -3.2, -1.7, -0.11, -0.91, -0.91, -2.51, -0.96, 0.46, -1.16, -0.37, -0.68, -2.32, 0.41, -0.4, -1.28, -1.01, -1.59, -1.33, 0.4, -1.04], "report": "Means over 125 cells, each ± its standard error. Learned potentials melted, quenched and relaxed them, and r²SCAN relaxed their middles further.\nLeft out: 3 because the gap was under 0.2 eV.\nThreshold shift from the blank: −0.81 ± 0.09 V. Single cells scatter by 0.96 V, with quartiles of −1.45, −0.77 and −0.29 V.\nThat is a dipole of −0.59 ± 0.06 D for each added cation, counted positive where the hafnia's side is positive.\nFrom the stack with no layer, the shift would be −0.60 ± 0.09 V. At this dose that zero came nearer the measurements, on the three elements that were compared.\nFormal ionic charges on the same atoms, with no electronic screening, would give −1.29 ± 0.28 V from the blank.\nIn 4 of the cells, HSE06 at fixed atoms moves the shift by +0.00 ± 0.01 V. That isn't included.\nNo measured shift was compared for Ge.\nNo measured shift was compared for Rb.\nGe: effective coordination number 4.1, with Ge–O bonds of 1.77 Å. Of its oxygens, 34% also bind Si and 64% Hf. Its depths have a standard deviation of 1.8 Å.\nRb: effective coordination number 6.6, with Rb–O bonds of 3.00 Å. Of its oxygens, 60% also bind Si and 53% Hf. Its depths have a standard deviation of 1.7 Å.\nAgainst the stack with no layer, Si–O–Si bridges change by +0.3 ± 0.2 a cell, and oxygens on just one Si by −0.5 ± 0.4. Against the blank, whose HfO₂ itself opens about two bridges, they change by +1.9 ± 0.2 and −3.6 ± 0.3.\nThickness added to the stack with no layer: +1.47 ± 0.03 Å. The melt was held 1.35 Å taller, by an assumed 37.2 Å³ for each added cation with its oxygen, so this thickness mostly repeats an input.\nGap of the whole slab: 4.76 ± 0.06 eV, against 5.13 in the blank. It is r²SCAN's mean of 3.67 eV, plus the 1.09 eV that HSE06 adds in 4 of the cells.\nIn r²SCAN the highest filled state lies 95% on O, with 30% in the two unmelted outer layers. In r²SCAN the lowest empty state lies 54% on O, 27% on Hf, 10% on Si, 7% on Ge, with 44% in the two unmelted outer layers. A state's shares are as our DFT code divides it among the atoms, and another division would give other shares.\nEnergy to take in a cation from GeO₂ (space group 136, relaxed in r²SCAN in VASP) and Rb₂O (space group 225, relaxed in r²SCAN in VASP): −1.13 ± 0.07 eV. It includes what the fast quench leaves in the glass.\nThe blank's layer has as many cations as this one. What HSE06 adds to the blank is taken from a blank with eight. No cell was tested for whether bonds still join the silica to the hafnia.\nr²SCAN's root mean square force on the melted atoms was 0.24 eV/Å before it relaxed them. The largest force left in a cell has a median of 0.10 eV/Å, and is at most 1.29.", "run_times": ["melt and quench of 2 cells with the learned potential PET-MAD, 64 runs (153 atoms): 1,929 to 5,661 s each on 4 vCPUs (AMD EPYC, Intel Xeon).", "r²SCAN relaxation in our DFT code, 128 runs (153 atoms): 96 to 841 s each on 16 vCPUs (AMD EPYC, Intel Xeon).", "HSE06 single point in our DFT code, 4 runs (153 atoms): 446 to 728 s each on 16 vCPUs (AMD EPYC, Intel Xeon)."]}